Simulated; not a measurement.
{"formula": "ZrTi2GaC", "space_group": "P4/mmm", "property": "electric field gradients and quadrupole couplings", "method": {"name": "r²SCAN", "program": "dft", "known_error": "In our tests on 74 crystals, none a known magnet or with a U, 83 quadrupole couplings lay typically 10% from the measured ones, but small ones can be far off, and in four salts with nearly degenerate d orbitals Fe's Mössbauer splittings were mostly 1.6 to 3 times too large."}, "notes": ["The gradients are for atoms at rest. Vzz is the tensor's principal value of largest size. A coupling is the size of eQVzz/h, for the isotope's tabulated quadrupole moment Q (Stone, IAEA, INDC(NDS)-0833, 2021).", "The gradients are those of the magnetic state, whose order, uneven filling of the orbitals or slight distortion can give a site a gradient or an asymmetry that the structure's symmetry forbids. Where it makes a site's atoms differ, the largest is given. An NQR line leaves out the hyperfine field of that order, which would split it."], "caution": "Some of these results are doubtful; see the notes after them.", "structure": {"cell": {"a": 4.157, "c": 4.532}, "sites": [["Zr", "1a", 0, 0, 0], ["Ti", "2e", 0, 0.5, 0.5], ["Ga", "1c", 0.5, 0.5, 0], ["C", "1b", 0, 0, 0.5]], "relaxed_in": "r²SCAN", "starting_structure": "a calculated one from the Alexandria database"}, "values": {"sites": {"Zr": {"Vzz_1e21_V_per_m2": -20.0, "asymmetry": 0.0, "isotope": "91Zr", "quadrupole_coupling_size_MHz": 85.2, "highest_NQR_line_MHz": 25.6}, "Ti": {"Vzz_1e21_V_per_m2": -13.5, "asymmetry": 0.2, "isotope": "49Ti", "quadrupole_coupling_size_MHz": 80.4, "highest_NQR_line_MHz": 17.2}, "Ga": {"Vzz_1e21_V_per_m2": 2.91, "asymmetry": 0.0, "Vzz_axis": "along c", "isotope": "69Ga", "quadrupole_coupling_size_MHz": 12.0, "highest_NQR_line_MHz": 6.01}, "C": {"Vzz_1e21_V_per_m2": 0.54, "asymmetry": 0.0}}}, "ground_state": {"method": "r²SCAN", "program": "dft", "energy_above_hull_meV_per_atom": 96, "magnetic_order": "ferromagnetic"}, "notes_on_the_results": {"notes": ["By Löwdin's projections, Ga's p orbital along the axis of Vzz holds 0.92 electrons, and the two across it 0.92 each on average. These counts move charge from anions to cations, so they compare only between sites with like neighbours, and to about 0.03 electron. In our tests an imbalance of under 0.2 electron followed the gradient poorly.", "At Zr, Ti and C, a coarser mesh of k-points may change the gradient by up to a quarter, or by 0.04 × 10²¹ V/m² where it is small.", "The remaining notes are on the crystal's structure and ground state.", "DFT often gives a metal weak moments that the real one lacks, so this one's may not be real."]}, "run_times": {"this_property": ["r²SCAN single point with electric field gradients (5 atoms, 4,800 k-points, spin-polarised): 16 s on 16 vCPUs (AMD EPYC).", "r²SCAN single point with electric field gradients (5 atoms, 2,366 k-points, spin-polarised): 28 s on 4 vCPUs (AMD EPYC).", "r²SCAN single point (5 atoms, 1,152 k-points, spin-polarised): 20 s on 4 vCPUs (AMD EPYC).", "Together these used 7.5 vCPU-minutes."]}}